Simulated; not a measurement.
{"formula": "BaZnTe2O7", "space_group": "Ama2", "property": "point defect", "of": {"defect": "C on O's site", "site": ["O", "4b", 0.25, 0.4841, 0.9669]}, "method": {"name": "r²SCAN supercell at one k-point, searched from several starting structures in PBEsol, relaxed in VASP, given its energies by single points in our DFT code, corrected for its size, and set against HSE06's band edges", "program": "VASP 6.6.1 for the supercells' structures, with our DFT code for their energies, our DFT code for the band edges and the permittivity, and pydefect 0.10.1 for the correction", "known_error": "Twenty-four acceptors' levels were 0.26 eV from measured ones on average, and mostly too deep; formation energies were 0.5 eV off for Schottky and Frenkel pairs, nearly all in halides, and a like calculation of neutral oxygen vacancies was 0.8 eV off. All those tests but the oxygen vacancies' had VASP's energies for the supercells, and not our DFT code's. The cells weren't relaxed again in our DFT code, which would usually change the energies only slightly. A capture's relaxation and emission peak are more sensitive to that."}, "notes": ["The remaining notes are on the crystal's structure and ground state.", "The gap of an oxide of Zn, Cd, In or tetravalent Sn in r²SCAN is often half the real one."], "caution": "Some of these results are doubtful; see the notes after them.", "structure": {"cell": {"a": 5.56, "b": 15.405, "c": 7.323}, "sites": [["Ba", "4b", 0.25, 0.2105, 0], ["Zn", "4b", 0.25, 0.1152, 0.4838], ["Te", "4b", 0.25, 0.4223, 0.7385], ["Te", "4b", 0.25, 0.4266, 0.2547], ["O", "4a", 0, 0, 0.1287], ["O", "4b", 0.25, 0.3654, 0.4985], ["O", "4b", 0.25, 0.4841, 0.9669], ["O", "8c", 0.006, 0.1443, 0.6894], ["O", "8c", 0.0061, 0.3442, 0.8092]], "relaxed_in": "r²SCAN", "starting_structure": "a measured one from the Crystallography Open Database"}, "values": {"host_band_gap_eV": 3.57, "stable_charges": [4, 3, 2, 0], "further_charges_may_be_stable": true, "transition_levels": [{"charges": "+4/+3", "above_valence_band_eV": null, "below_conduction_band_eV": null}, {"charges": "+3/+2", "above_valence_band_eV": 1.46, "below_conduction_band_eV": 2.12}, {"charges": "+2/0", "above_valence_band_eV": 2.26, "below_conduction_band_eV": 1.32}], "formation_energy_with_fermi_level_at_valence_band_top_eV": {"+4": null, "+3": -0.39, "+2": 1.07, "+1": 3.62, "0": 5.58}, "formation_energy_with_fermi_level_in_mid_gap_eV": 4.64, "growth_for_these_energies": {"favours_the_defect": "most", "chemical_potentials_from_elements_at_0_K_eV": {"C": -2.11, "O": -1.45}, "in_equilibrium_with": ["solid Ba₃Te₄O₁₁ from the Materials Project", "solid Zn₃TeO₆ (structure by analogy)", "solid BaCO₃ from the Materials Project", "solid Zn₂Te₃O₈ from the Materials Project"]}, "unpaired_electrons": {"+4": null, "+3": 1, "+2": 0, "0": 0}}, "ground_state": {"method": "r²SCAN", "program": "our DFT code", "energy_above_hull_meV_per_atom": 0, "magnetic_order": "none"}, "notes_on_the_results": {"notes": ["Charges from +4 to −2 were calculated, in a supercell of 88 atoms whose images lie 10.2 Å apart. There, at one mean-value k-point, away from Γ, VASP relaxed 26 defect structures with PBEsol, and then, with r²SCAN, the best at each charge that the defect held. A relaxation stops, often at its first step in the second functional, once it is predicted to gain under 4 meV more in the first or 8 meV in the second, and that gain is counted. One that runs out of steps may have up to 50 meV left. The size correction (after Kumagai and Oba) uses a static permittivity of 9.3 to 19.0 by axis. Of three sites it is on the one that is lowest at a charge of −2, by 1.60 and 1.97 eV in PBEsol. Its other charges were started only there, and on another site its levels may differ. Of the five sites that O has, only three were calculated.", "Aligned by the mean electrostatic potential, HSE06's valence-band top lies 0.92 eV below r²SCAN's, and its conduction-band bottom 0.29 eV above r²SCAN's, whose gap is 2.36 eV with the supercell's settings. These values leave out spin–orbit coupling, which hardly changes the ground state's gap. Unless it is said below, a deep level stays put while those edges move, so its depth changes by that edge's shift.", "The formation energies and levels are from single points in our DFT code with r²SCAN, at the same k-point, on the structures that VASP relaxed: the perfect cell's and the defect's at charges of +4, +3, +2, +1, 0, −1 and −2. The elements' energies are our DFT code's too, as the chemical potentials are. The structures, the spins, the orbitals that decide which states count and the relaxation that follows a capture are VASP's. So are r²SCAN's own gap and band edges above, and the energy by which the perfect crystal traps a carrier, which therefore compares only roughly with the energies here.", "The level (+2/0) takes more than one electron at once (negative U), and there the charge +1 lies 0.30 eV higher.", "At a charge of −1, with one unpaired electron and 78% of the atoms' spin on one Te and four O, it has 3 O at 1.29 Å, where O had 2 Te at 1.92 to 2.29 Å and 1 Zn at 2.02 Å (of which 1 Zn is now 2.31 Å away and 2 Te are now 3.44 to 3.70 Å away), and lies 2.2 Å off the site, and 2 O atoms have moved 1.2 to 1.5 Å off their sites. At a charge of 0, it has 3 O at 1.29 Å, where O had 2 Te at 1.92 to 2.29 Å and 1 Zn at 2.02 Å (of which 1 Zn is now 2.44 Å away and 2 Te are now 3.43 to 3.73 Å away), and lies 2.3 Å off the site, and one O atom has moved 1.1 Å towards the defect's site. At a charge of +2, it has 3 O at 1.27 to 1.31 Å, where O had 2 Te at 1.92 to 2.29 Å and 1 Zn at 2.02 Å (of which 1 Zn is now 2.58 Å away and 2 Te are now 3.37 to 3.81 Å away), and lies 2.4 Å off the site, and 2 O atoms have moved 0.8 to 1.0 Å off their sites. At a charge of +3, with one unpaired electron and 82% of the atoms' spin on two O and one Te, it has 3 O at 1.27 to 1.31 Å, where O had 2 Te at 1.92 to 2.29 Å and 1 Zn at 2.02 Å (of which 1 Zn is now 2.59 Å away and 2 Te are now 3.42 to 3.77 Å away), and lies 2.4 Å off the site, and 2 O atoms have moved 0.7 to 1.0 Å off their sites. At a charge of +4, it has 3 O at 1.29 Å, where O had 2 Te at 1.92 to 2.29 Å and 1 Zn at 2.02 Å (of which 1 Zn is now 2.61 Å away and 2 Te are now 3.55 to 3.60 Å away), and lies 2.4 Å off the site, and one Te atom has moved 1.0 Å away from the defect's site.", "At a charge of −2 it or the atoms near it can rearrange, but the best such structure that was found misses being stable by 0.69 eV where it comes nearest: it has 1 Zn at 1.95 Å and 2 Te at 1.97 to 2.01 Å, where O had 2 Te at 1.92 to 2.29 Å and 1 Zn at 2.02 Å.", "At a charge of −2 at least one starting structure didn't settle, or rearranged the whole cell, and is left out.", "At a charge of −1, but for the move of the conduction-band bottom to HSE06's, electrons are bound hardly more deeply than in the perfect crystal, if at all, and may lie on the host. So that charge isn't counted. Whether a charge more negative than 0 is stable isn't known, since that turns on an energy that this method can't give.", "These numbers aren't settled, and are only for information. With the Fermi level at the valence-band top, the formation energy came out at 8.53 eV at a charge of −1 and 12.79 eV at −2. Counted from the valence-band top, the runs put the level (0/−1) at 2.95 eV.", "O₂ is taken as no richer than at 1000 K and 1 bar, and all else is at 0 K. With the Fermi level near enough to the valence-band top its energy may be below zero, and if so it would form until it had pushed the Fermi level back.", "The size correction reaches 1.8 eV, so the energy at a charge of +4 is less sure. The charge +3 came out stable by no more than this method's error, so it may not be stable at all. At a charge of −1, 0, +2, +3 and +4 it has moved so far that it is really an interstitial beside a vacancy. Only the nearest neighbours are listed, so longer bonds may be left out. HSE06 often makes so wide a gap too narrow, by a few tenths of an eV or, in the widest, by over 2 eV, so levels may lie further from one edge or both than is given, and one just inside the true gap may be missed. The edges' error also passes into the formation energies of charged states, and of those with a shallow or localised carrier.", "At one or more charges, the potentials at the distant atoms, on which the correction for the supercell's size is aligned, disagree among themselves. So that correction is unusually uncertain there, and the values that it's likeliest to spoil aren't given.", "With two or more holes, this defect may have a lower structure than the search found, since the atoms around it can then bond or move in more ways than were tried. So the values that this is likeliest to change aren't given, and the others are for the structures that were found."]}, "run_times": {"this_property": ["Our DFT code, r²SCAN single point (22 atoms, 36 k-points): 19 s on 4 vCPUs (AMD EPYC).", "Our DFT code, HSE06 single point with band energies (22 atoms, 36 k-points, bands at 2 k-points): 2.7 min on 16 vCPUs (AMD EPYC).", "Our DFT code, r²SCAN single point with band energies (22 atoms, 64 k-points, bands at 4 k-points): 25 s on 4 vCPUs (AMD EPYC).", "Our DFT code, r²SCAN DFPT Γ-point phonons, permittivity and Born charges with their ground state (22 atoms, 48 k-points, further k-points of its own for the field's response): 2.1 min on 16 vCPUs (AMD EPYC).", "pydefect, finite-size charge corrections, 30 runs: 2 to 4 s each on 4 vCPUs, summing to 88 s.", "Our DFT code, r²SCAN single point, 8 runs (88 atoms, 1 k-point): from 35 s to 1.9 min (both of those: charged cell) on 4 vCPUs (Intel Xeon), summing to 10 min.", "Its runs, timed or not, include those on the perfect crystal, and any on an element, but not those behind its hull of competing phases."]}}